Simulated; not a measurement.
{"formula": "BiTeCl", "space_group": "P6_3mc", "property": "relaxed structure and ground state", "method": {"name": "r²SCAN+rVV10", "program": "dft", "spin_orbit_shift_from": {"band gap": "r²SCAN+rVV10+SOC", "formation energy": "r²SCAN+rVV10+SOC"}, "in_general": "The crystal is relaxed with density functional theory in a plane-wave PAW code, using r²SCAN+rVV10, with spin. That is r²SCAN, a meta-GGA functional, with the nonlocal rVV10 term for dispersion forces. DFT starts from a learned potential's guess (PET-MAD or PET-OMat) where that lies near the starting structure, and from the starting structure too where the guess goes far. A few collinear magnetic orders are tried wherever a moment survives, and the relaxation keeps the starting symmetry unless such an order lowers it. All this is at 0 K, for perfectly ordered crystals, without zero-point energy, spin–orbit coupling or a Hubbard U."}, "structure": {"cell": {"a": 4.257, "c": 12.628}, "sites": [["Bi", "2b", "1/3", "2/3", 0], ["Te", "2b", "1/3", "2/3", 0.3619], ["Cl", "2a", 0, 0, 0.1324]], "relaxed_in": "r²SCAN+rVV10", "starting_structure": "a calculated one from the Materials Project", "before_relaxation": {"space_group": "P6_3mc", "cell": {"a": 4.284, "c": 13.09}, "sites": [["Bi", "2b", "1/3", "2/3", 0], ["Te", "2b", "1/3", "2/3", 0.3668], ["Cl", "2a", 0, 0, 0.126]]}}, "values": {"volume_Å3_per_atom": 33.03, "density_g_per_cm3": 6.23, "formation_energy_eV_per_atom": -0.718, "cohesive_energy_eV_per_atom": 2.84, "band_gap_eV": 1.51, "least_direct_gap_eV": 1.53, "formation_energy_with_spin_orbit_eV_per_atom": -0.641, "band_gap_with_spin_orbit_eV": 0.6, "magnetic_order": "none"}, "notes_on_the_results": {"notes": ["Relaxed BiTeCl: space group P6_3mc, 6 atoms in the primitive cell, 33.03 Å³ per atom, 6.23 g/cm³", "Neighbours: Bi has 3 Cl at 2.97 Å and 3 Te at 3.01 Å. Te has 3 Bi at 3.01 Å. Cl has 3 Bi at 2.97 Å.", "The strongest bonds, judged by their lengths, form layers, and the shortest contact between those is Te–Cl at 3.80 Å.", "Formation energy: −0.718 eV per atom, from rhombohedral Bi (space group R-3m), trigonal Te (space group P3_121) and Cl₂ molecules.", "Magnetism: no moments survive from a start with parallel spins.", "Band gap (r²SCAN+rVV10): 1.51 eV, indirect, from a point near k = (0.03, 0.02, 0) to Γ. At their nearest, the two edges' k-points lie 0.09 Å⁻¹ apart. The least direct gap is 1.53 eV, at Γ. Here k is in the reciprocal axes of the conventional cell.", "Band gap in r²SCAN+rVV10, with spin–orbit coupling: 0.60 eV, against 1.51 eV without it. With it the least direct gap is 0.64 eV.", "In r²SCAN+rVV10 the coupling raises the formation energy by 0.077 eV per atom, to −0.641."]}, "run_times": {"this_calculation": ["r²SCAN+rVV10 single point, 2 runs (6 atoms): 15 s (50 k-points) and 24 s (54 k-points, spin-polarised) on 4 vCPUs (Intel Xeon).", "r²SCAN+rVV10 relaxation, 2 runs (6 atoms): 14 s (54 k-points, 7 steps) and 48 s (243 k-points, 5 steps) on 4 vCPUs (Intel Xeon).", "r²SCAN+rVV10 single point with band energies, 4 runs (6 atoms, 54 k-points): from 6 s to 15 s (both of those: bands at 14 k-points) on 4 vCPUs (Intel Xeon), summing to 45 s.", "r²SCAN+rVV10+SOC single point with band energies (6 atoms, 50 k-points, bands at 10 k-points): 25 s on 4 vCPUs (Intel Xeon).", "r²SCAN+rVV10+SOC single point with band energies (6 atoms, 50 k-points, with a search for the band edges over many further k-points): 6 s on 16 vCPUs (Intel Xeon).", "Together these used 13 vCPU-minutes."]}}